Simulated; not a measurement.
{"formula": "FeCo2ZnC", "space_group": "C2/m", "property": "magnetocrystalline anisotropy and orbital moments", "method": {"name": "r²SCAN with spin–orbit coupling, in the projected form, by second variation, summed by tetrahedra, without the spins' canting", "program": "dft", "known_error": "On 20 ferromagnetic metals in our tests, given their measured structures and orders, it had the measured easy direction for 16 and the anisotropy constant within a factor of two for 10, but another order can reverse its sign. r²SCAN has no unique form for spins that can tilt. On 60 random magnets with small cells, in the DFT code but with smearing, older PAW data and coarser k-meshes, the spin–orbit part in its multicollinear form, which we trust less, differed from the projected form's by a median of 21%, and had the other sign for 6."}, "notes": ["An element's sites are numbered as they come in the structure.", "The remaining notes are on the crystal's structure and ground state.", "r²SCAN puts the magnetic metals Cr, Fe and Co too low in energy beside many of their compounds, so one that has been made can seem unstable, most of all where that element is among its competing phases.", "r²SCAN can give a metal moments that are too large, or that the real one lacks, and can choose the wrong order."], "caution": "The crystal's structure or ground state is in some doubt; see the notes after the results.", "values": {"anisotropy_constant_MJ_per_m3": 0.23, "anisotropy_energy_meV_per_magnetic_atom": 0.026, "easy_axis": "[0.44 0 1]", "hard_axis": "b", "direction_is_clear_of_the_k_point_error": true, "orbital_moments_μB": {"spins along [0.44 0 1]": {"Fe": 0.06, "Co": 0.054}, "spins along [1 0 −0.81]": {"Fe": 0.048, "Co": 0.058}}}, "structure": {"cell": {"a": 5.321, "b": 5.383, "c": 3.795, "beta": 93.31}, "sites": [["Fe", "2a", 0, 0, 0], ["Co", "4f", 0.25, 0.25, 0.5], ["Zn", "2b", 0, 0.5, 0], ["C", "2c", 0, 0, 0.5]], "relaxed_in": "r²SCAN", "starting_structure": "a calculated one from the Alexandria database"}, "ground_state": {"method": "r²SCAN", "program": "dft", "energy_above_hull_meV_per_atom": 211, "magnetic_order": "antiferromagnetic", "kind_of_order_is_decided_in_this_method": false}, "notes_on_the_results": {"notes": ["In the calculated order, spins are parallel out to 2.62 Å, and opposed in all of the Co–Co pairs at 2.66 Å and in none at 2.69 Å. The real crystal's pattern can be another.", "Spin–orbit coupling is added to the collinear state by second variation. In r²SCAN the spin moments within atomic spheres are Fe ±2.19, Co ±1.40 μB. The magnetic atoms are taken to be those of Fe and Co.", "The easiest direction is [0.44 0 1]. Spins along [1 0 −0.81] cost 0.0262 meV per magnetic atom more, and along b, the hardest, 0.0592. The barrier between the first two is K = 0.232 MJ/m³, to within about 0.018 from the k-points and how they are summed.", "In meV per magnetic atom, the energy along [1 0 −0.81] less that along [0.44 0 1] is made of −0.021 from spin–orbit coupling in second variation with smearing, +0.001 from removing the smearing and +0.046 from the dipolar fields between the atoms (without a sample's shape). Half the change in each element's spin–orbit energy is Fe −0.009, Co −0.018, Zn +0.005, C −0.001. That splits what two elements cause together equally between them, and would add up to the first part if second order were exact.", "Orbital moments are means over a site's atoms, projected on orthogonalised (Löwdin) atomic orbitals, in second variation, and positive where parallel to the atom's spin.", "The dipolar part is summed over the spin density of the run without spin–orbit coupling. It leaves out each atom's field on itself, taking an atom to be all the points that lie nearest to it. With touching spheres as the atoms, it would be +0.043 meV per magnetic atom, in place of +0.046.", "In its projected form, r²SCAN sees the spin density only along the direction that is being tested, so a tilt of the spins away from that direction has no exchange field. Symmetry lets the spins cant when they lie along some of these directions. The projected form leaves out the energy of that canting, which can exceed the whole anisotropy, and reverse its sign.", "The finest k-mesh has 2,744 points. The directions' energies are summed on it by tetrahedra, which have no smearing but converge more slowly with the k-mesh. The density, the spin and orbital moments and the elements' shares have a Gaussian smearing of 0.1 eV. The PAW data and the cutoff, of 561 eV, are the defaults of the DFT code.", "The anisotropy is for 0 K, and includes the dipolar energy. We haven't tested the orbital moments against measurements. The anisotropy belongs to the distorted crystal, and can be quite different in space group P4/mmm, with which the relaxation began.", "The remaining notes are on the crystal's structure and ground state.", "The crystal's relaxation began in space group P4/mmm with 5 atoms in the primitive cell, and didn't keep that symmetry.", "The magnetic order is undecided, since the lowest states are too close to rank with confidence.", "Against the structure on which the magnetic orders were first compared, the lowest one's relaxation strains the crystal by up to 2.9%."]}, "run_times": {"this_property": ["r²SCAN single point (10 atoms, 7×7×7 k-mesh, spin-polarised): 42 s on 4 vCPUs (Intel Xeon).", "NumPy and SciPy, dipolar sum over the spin density: 5 s on 4 vCPUs (Intel Xeon).", "r²SCAN single point with force-theorem magnetic anisotropy, continued from the converged state (10 atoms, 7×7×7 k-mesh, 14×14×14 k-mesh for the non-self-consistent bands, spin-polarised): 8.4 min on 4 vCPUs (Intel Xeon).", "Together these used 37 vCPU-minutes."]}}